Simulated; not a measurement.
{"formula": "Zr3TaC4", "space_group": "Pm-3m", "property": "optical response and colour of a metal", "method": {"name": "r²SCAN", "program": "dft", "known_error": "In our tests on 21 metals, its reflectance near 633 nm missed the measured one by 4 percentage points in the median, but by 19 to 28 in copper, TiN and AuAl₂, and in an earlier test by 38 in VN."}, "notes": ["The spectrum is that of independent particles, without local fields or spin–orbit coupling. The free electrons' damping isn't calculated, but taken as 0.1 eV. The transitions between bands are smeared by 0.1 eV, and their lifetimes, which would smooth peaks and dips, are left out.", "A reflectance is a flat surface's at normal incidence, and the colour is that of its mirror reflection in daylight. They and ε are means over polarisations. The film is free-standing and has that mean ε, and the sunlight is AM1.5G. The sphere is far smaller than the wavelength, and a value for a range is a mean over photon energy.", "The lowest plasmon is taken as the first energy at which ε₁ rises through zero with an ε₂ under 2, or under 5 if that zero is sharp. The strongest peak of energy loss can lie far higher. Over 8 eV ε₁ often grazes zero, so the plasmon can be many eV wide, and another zero could have counted. Its energy hasn't been tested against measurement."], "caution": "The crystal's structure or ground state is in some doubt; see the notes after the results.", "values": {"unscreened_plasma_energy_of_free_electrons_eV": 5.05, "lowest_plasmon_eV": 16.95, "interband_onset_eV": null, "reflectance_percent": {"450 nm": 40, "550 nm": 39, "633 nm": 36, "650 nm": 35}, "permittivity_at_633_nm": {"ε1": 9.1, "ε2": 9.5}, "interband_ε2": {"0.5 eV": 14, "0.75 eV": 9.7, "1 eV": 7.0, "1.25 eV": 6.1, "1.5 eV": 6.5, "2 eV": 9.5, "3 eV": 12, "5 eV": 12}, "colour_CIELAB": {"L*": 69, "a*": -2, "b*": -1, "C*": 3}, "sunlight_absorbed_by_an_opaque_piece_percent": 54, "daylight_through_a_10_nm_film_percent": 35, "absorption_of_a_small_sphere_in_water_um2_per_um3": {"400 to 700 nm": 11, "700 to 1350 nm": 11}, "mean_interband_ε2_from_800_to_2500_nm": 8.1}, "structure": {"cell": {"a": 4.64}, "sites": [["Zr", "3c", 0, 0.5, 0.5], ["Ta", "1a", 0, 0, 0], ["C", "1b", 0.5, 0.5, 0.5], ["C", "3d", 0.5, 0, 0]], "relaxed_in": "r²SCAN", "starting_structure": "a calculated one, made by putting other elements into a structure from the Materials Project or the Crystallography Open Database and relaxing it with the learned potential PET-OMat"}, "ground_state": {"method": "r²SCAN", "program": "dft", "energy_above_hull_meV_per_atom": 26, "magnetic_order": "none"}, "notes_on_the_results": {"notes": ["The mean ε₁ first rises through zero at 1.32 eV, but with an ε₂ of 7.2 that is too damped to count as a plasmon. The lowest zero that is sharp, or has little loss, is the plasmon at 16.95 eV.", "Up to 8 eV, the mean ε₂ of the transitions between bands has local peaks of 14 at 3.4 eV and 14 at 4.6 eV. It is already over 1 at 0.3 eV, the lowest energy that is looked at, so no onset is given. A clear window, in which it stays under 1 just above the plasmon, is looked for only where the plasmon lies under 5 eV.", "Between 0.5 and 5 eV, a small sphere of it in water absorbs with its most prominent peak at 1.24 eV, where its cross-section for each volume is 17 μm² per μm³ and ε is −2.3 + 7.4i. By 5 eV that cross-section has risen further, to 40. The sphere's plasmon needs ε₁ near −3.5 and a small ε₂.", "The remaining notes are on the crystal's structure and ground state.", "Another structure of this formula, one from Alexandria in space group Cmmm, lies 25 meV per atom below the crystal."]}, "run_times": {"this_property": ["r²SCAN single point with independent-particle optics (8 atoms, 686 k-points, 53 empty bands): 4.0 min on 4 vCPUs (AMD EPYC)."]}}